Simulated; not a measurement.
{"step": "CHCC(O)CCHCHC* → CCHCHCC(C)O* + CH*", "face": "Ir(111)", "about": "Part of a network of reactions for the thermal atomic layer deposition of Ir on itself. The slab was cut from the crystal at rev-vdW-DF2's lattice (a = 3.859 Å), and is 11.1 Å thick, with its lowest 67% of atoms held. In rev-vdW-DF2's tests of this slab with Cl, CO and an adatom, a finer k-mesh than the energies' moved an energy of adsorption by up to 0.02 eV (1.0%), a wider cell (where the site was the same) by 0.05 eV (2.3%), and more held layers by 0.06 eV (2.9%), where the percentages are of those energies' mean size.", "method": "Plane-wave PAW DFT in our DFT code. rev-vdW-DF2 made the structures and vibrations, from starts that learned potentials proposed, and r²SCAN+rVV10, optB88-vdW and RPBE are single points on those structures. optB88-vdW is close kin to rev-vdW-DF2, so their agreement shows little, and RPBE has no dispersion, so it binds large fragments too weakly. A star marks what is adsorbed. Each fragment is alone in its cell on a clean face, where a film that grows is crowded and rough. Energies are electronic, with no zero-point energy unless they say so. The slab is Ir96, with its lowest 64 atoms held, in a cell of 1.03 nm² by 27.5 Å, with a dipole correction. Its k-mesh is 2×2 shifted for structures and 3×3 shifted for energies, which are extrapolated from a Gaussian smearing of 0.2 eV. Each energy had a search for lower electronic states. rev-vdW-DF2's also tested for a magnet, and the other methods have spin only where it found one. Wavenumbers are with the slab held still, so by the reduced mass the stretch of a bond to one of its atoms is too low, by up to about half where that atom is much the lighter. Reactants and products are each at their lowest found, and apart, from runs that aren't among those timed here. Atoms count as bonded within 1.22 times the sum of their covalent radii plus 0.1 Å, and hollows of different stacking aren't told apart.", "search": "The learned potential PET-MAD began 18 scans and 40 guesses with the bonds half made, and refined the lowest, which it also tried at 24 other places. Another learned potential climbed from 32 copies of the lowest tops. DFT tried 4 of the lowest paths, and a lower one may exist. Moves between sites and conformers are taken to be faster than the step. One calculator jumped between all these structures, which is the likely cause of any warning on its trajectory's energy.", "known_errors": ["Against 15 barriers of small molecules on Ru, Rh, Ir and NiAl, derived from measurements (three are those of functionals that match molecular beams, one of them RPBE), the mean absolute error was 0.41 eV (46% of the mean size) in rev-vdW-DF2, 0.50 (55%) in r²SCAN+rVV10, 0.35 (39%) in optB88-vdW and 0.16 (18%) in RPBE. On average rev-vdW-DF2 put the 7 from the gas 0.56 eV (77%) too low, the 5 splittings on the surface 0.29 eV (31%) too low and the 3 recombinations 0.28 eV (22%) too high. In rev-vdW-DF2, 29 differences between them of over 0.2 eV (0.87 on average) were 58% off, and 86% had the right sign. So rev-vdW-DF2 missed our pass mark (0.2 eV and 25%, with differences under 50% off and 85% right in sign). RPBE met it. Trends between faces are barely tested. No measured case had a halogen, a precursor or a large ligand, or was on Mo or a silicide.", "A random 162 steps were searched again on PET-MAD alone, about three times as hard and from another seed. In rev-vdW-DF2 its top was over 0.1 eV lower (about 14% of a typical barrier) in 24, and that much higher in 11. Only 10 of the lower ones were converged saddles that lead to the products, and those were at most 0.5 eV lower.", "As a test of the program alone, VASP made r²SCAN+rVV10 single points on the same structures for 1099 steps of smaller fragments without spin. Its barriers differed from our DFT code's by a mean 0.004 eV (0.6% of their mean size), and by at most 0.03."], "outcome": "The top is a saddle that was converged on DFT's forces, with a negative curvature along its mode. DFT relaxations from its two sides gave the structures before and after it. Those could stop at 0.05 eV/Å, so either may be a shelf and no true minimum.", "top_above_the_reactants_eV": {"rev-vdW-DF2": 1.28, "r²SCAN+rVV10": 1.31, "optB88-vdW": 1.34, "RPBE": 1.3, "range": "0.06 eV, 5% of their mean size (0.06 eV without RPBE)"}, "reaction_energy_eV": {"rev-vdW-DF2": -0.26, "r²SCAN+rVV10": -0.27, "optB88-vdW": -0.22, "RPBE": -0.35, "range": "0.13 eV, 47% of their mean size (0.05 eV without RPBE)", "signs": "agree"}, "rates": {"about": "By transition-state theory, at kT/h over the highest in free energy of the top and the two sides, with no tunnelling, diffusion or count of equivalent paths. Where two fragments meet, a constant is per site, and is to be multiplied by both coverages. The adsorbate's atoms vibrate harmonically on a rigid slab, with imaginary modes and those under 50 cm⁻¹ raised to that, which understates the entropy of what is loosely bound.", "°C": [200, 300, 400], "forward": {"rev-vdW-DF2_zero_point_change_to_the_top_eV": -0.09, "rev-vdW-DF2_prefactor_over_the_top_at_300_°C_per_s": "1.0e+13", "log10_rate_constant_per_s": {"rev-vdW-DF2": [0.3, 2.5, 4.2], "r²SCAN+rVV10": [0.0, 2.3, 3.9], "optB88-vdW": [-0.4, 2.0, 3.7], "RPBE": [0.1, 2.4, 4.0], "range": [0.7, 0.5, 0.5], "range_without_RPBE": [0.7, 0.5, 0.5]}}, "backward": {"rev-vdW-DF2_zero_point_change_to_the_top_eV": -0.04, "rev-vdW-DF2_prefactor_over_the_top_at_300_°C_per_s": "7.2e+12", "log10_rate_constant_per_s": {"rev-vdW-DF2": [-3.1, -0.3, 1.7], "r²SCAN+rVV10": [-3.6, -0.7, 1.4], "optB88-vdW": [-3.4, -0.5, 1.5], "RPBE": [-4.3, -1.3, 0.9], "range": [1.2, 1.0, 0.8], "range_without_RPBE": [0.5, 0.4, 0.3]}}}, "in_rev-vdW-DF2": {"apart": {"CHCC(O)CCHCHC*": "C to 3 Ir; C to 1 Ir (×2); C to 2 Ir (×2)", "CH*": "C to 3 Ir", "CCHCHCC(C)O*": "C to 3 Ir (×2); C to 1 Ir"}, "along_the_path": {"before": {"eV_against_the_top_on_the_structures_mesh": -1.26, "parting_C9–C10_Å": 1.41, "bonded": "C to 3 Ir; C to 1 Ir (×2); C to 2 Ir (×2)"}, "top": {"eV_against_the_top_on_the_structures_mesh": 0.0, "parting_C9–C10_Å": 1.92, "bonded": "C to 3 Ir (×2); C to 1 Ir (×2); C to 2 Ir"}, "after": {"eV_against_the_top_on_the_structures_mesh": -1.16, "parting_C9–C10_Å": 2.77, "bonded": "C to 3 Ir (×3); C to 1 Ir (×2)"}}, "at_the_top": {"bonds_to_the_slab_Å": {"C1–Ir(s)": [1.99, 2.03, 2.08], "C2–Ir(s)": [2.33], "C6–Ir(s)": [2.02], "C9–Ir(s)": [1.96, 2.01], "C10–Ir(s)": [2.01, 2.07, 2.21]}, "own_bonds_Å": {"C1–C2": 1.44, "C2–C4": 1.46, "C4–C6": 1.37, "C6–C7": 1.5, "C7–O8": 1.22, "C7–C9": 1.52, "C9–C10": 1.92}, "bader_charge_e": -1.01, "bader_charges_e": {"C1": -0.38, "C2": -0.04, "C4": 0.01, "C6": -0.16, "C7": 1.02, "O8": -1.06, "C9": -0.28, "C10": -0.39}, "work_function_eV": {"clean": 5.75, "with_it": 5.59}, "d_band_centre_of_the_bonded_atoms_when_clean_eV": -2.13, "largest_move_of_a_slab_atom_Å": 0.15, "wavenumbers_cm-1": "571i 67 145 162 267 270 342 353 389 426 440 474 505 524 603 645 693 724 770 812 870 882 926 962 1023 1171 1239 1304 1466 1655 3020 3030 3043", "structure_Å": "C1 0.00 0.00 1.28; C2 0.82 -0.64 2.28; H3 1.43 0.03 2.89; C4 0.58 -1.97 2.82; H5 0.80 -2.12 3.88; C6 0.20 -3.05 2.07; C7 0.02 -4.42 2.66; O8 -0.13 -4.71 3.83; C9 0.05 -5.40 1.50; C10 -1.06 -6.95 1.41; H11 -1.28 -7.08 2.48; Ir(s) -1.37 -0.74 0.05; Ir(s) 1.51 -0.73 0.06; Ir(s) 0.07 1.67 0.12; Ir(s) 0.06 -3.04 0.06; Ir(s) 1.45 -5.48 0.12; Ir(s) -1.39 -5.38 0.10; Ir(s) -2.61 -7.79 0.08; Ir(s) 0.13 -7.87 0.08"}}, "run_times": ["a search for a fragment's poses with the learned potential PET-MAD (107 atoms): 1,203 s on 16 vCPUs (AMD EPYC).", "a search for a step's saddles with the learned potential PET-MAD (107 atoms): 733 s on 16 vCPUs (AMD EPYC).", "rev-vdW-DF2 search for a saddle and its ends in our DFT code, with the learned potential PET-MAD choosing the steps, 2 runs (107 atoms): 758 to 1,699 s each on 16 vCPUs (AMD EPYC).", "rev-vdW-DF2 relaxation of a slab in our DFT code (96 atoms): 58 s on 16 vCPUs (AMD EPYC).", "rev-vdW-DF2 single point on a slab in our DFT code, with a search for lower electronic states, 3 runs (96 to 107 atoms): 30 to 690 s each on 16 vCPUs (AMD EPYC).", "r²SCAN+rVV10 single point on a slab in our DFT code, with a search for lower electronic states, 2 runs (96 to 107 atoms): 206 to 328 s each on 16 vCPUs (AMD EPYC).", "optB88-vdW single point on a slab in our DFT code, with a search for lower electronic states, 2 runs (96 to 107 atoms): 52 to 121 s each on 16 vCPUs (AMD EPYC).", "RPBE single point on a slab in our DFT code, with a search for lower electronic states, 2 runs (96 to 107 atoms): 39 to 98 s each on 16 vCPUs (AMD EPYC).", "searches for saddles and their ends with a learned potential, and not DFT (107 atoms): 28 s on one shared H100.", "rev-vdW-DF2 force constants of an adsorbate by finite differences in our DFT code, 2 runs (107 atoms): 1,156 to 1,167 s each on 16 vCPUs (AMD EPYC)."]}